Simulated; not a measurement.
{"formula": "Co2ZrGe", "space_group": "Fm-3m", "property": "relaxed structure and formation energy", "method": {"name": "r²SCAN", "program": "dft", "known_error": "On magnetic metals in our tests, it missed measured formation enthalpies by 0.08 eV per atom and volumes by 2% on average. Its competing phases and elements may have used any of our builds. Put on one zero, their energies agreed within 0.13 meV per atom in nine of ten, but about one magnetic run in fifty ended in another state."}, "notes": ["A learned potential took the relaxation's first steps, and DFT finished it. No distortion of lower symmetry was looked for, except any that an order of spins or orbitals brings, so the crystal may be unstable against one.", "The hull is built from a list of measured and predicted phases of these elements, in the same method. Most of those were relaxed by a learned potential and then loosely by DFT, which in a few left the potential's cell as it was.", "In our tests the cohesive energies of 22 transition metals missed by 0.4 eV per atom on average, and a compound carries its elements' errors in proportion.", "The states at the Fermi level are averaged over about 0.1 eV.", "Our list of phases has no other structure of this formula, so none was compared.", "r²SCAN puts the magnetic metals Cr, Fe and Co too low in energy beside many of their compounds, so one that has been made can seem unstable, most of all where that element is among its competing phases. In our tests, the formation energies of CoSb, Co₂P, Zr₂Co, HfCo₂, FeGe, FeSi and Cr₃Si lay about 0.1 to 0.2 eV per atom above measured ones, but those of Pt's alloys with Cr or Fe (CrPt₃, FePt, FePt₃ and Fe₃Pt) lay about as far below.", "r²SCAN can give a metal moments that are too large, or that the real one lacks, and can choose the wrong order."], "structure": {"cell": {"a": 6.036}, "sites": [["Co", "8c", 0.25, 0.25, 0.25], ["Zr", "4a", 0, 0, 0], ["Ge", "4b", 0.5, 0.5, 0.5]], "relaxed_in": "r²SCAN", "before_relaxation": {"source": "a calculated one from the Alexandria database", "space_group": "Fm-3m", "cell": {"a": 6.078}, "sites": [["Co", "8c", 0.25, 0.25, 0.25], ["Zr", "4a", 0, 0, 0], ["Ge", "4b", 0.5, 0.5, 0.5]]}}, "values": {"formation_energy_eV_per_atom": -0.425, "energy_above_hull_meV_per_atom": 87, "cohesive_energy_eV_per_atom": 5.18, "band_gap_eV": 0.0, "states_at_fermi_level_per_eV_per_atom": 0.18, "unenhanced_sommerfeld_coefficient_mJ_per_K2_per_mol_of_atoms": 0.43, "density_g_per_cm3": 8.51, "volume_Å3_per_atom": 13.74, "magnetic_order": "ferromagnetic", "kind_of_order_is_decided_in_this_method": true, "net_moment_μB_per_formula_unit": 2.0, "dimensions_of_bonding": 3, "is_polar": false, "nearest_neighbours_Å": {"Co–Ge": 2.61, "Co–Zr": 2.61}, "neighbours": {"Co": "4 Ge at 2.61 Å, 4 Zr at 2.61 Å and 6 Co at 3.02 Å", "Zr": "8 Co at 2.61 Å and 6 Ge at 3.02 Å", "Ge": "8 Co at 2.61 Å and 6 Zr at 3.02 Å"}, "lowest_mixture_of_other_formulas": [{"formula": "ZrCoGe", "space_group": "Pnma", "share_of_atoms": 0.75, "formation_energy_eV_per_atom": -0.682, "structure_is_from": "the Materials Project"}, {"formula": "Co", "share_of_atoms": 0.25}], "energy_above_that_mixture_meV_per_atom": 87}, "notes_on_the_results": {"notes": ["The formation energy is relative to ferromagnetic fcc Co (lower in r²SCAN than its usual form), ω-Zr (lower in r²SCAN than its usual form) and diamond Ge.", "The relaxed crystal is itself among the listed phases, one built by analogy with a form of Co₂TiGe.", "Its electrons could fill whole bands, but these overlap the next by at least 1.04 eV."]}, "run_times": {"relaxation_and_ground_state": ["The learned potential PET-OMat, first guess at the structure, which DFT may not use (4 atoms): 8 s on 4 vCPUs (AMD EPYC).", "r²SCAN single point, 10 runs: from 5 s (4 atoms, 9×9×9 k-mesh, light settings) to 25 s (8 atoms, 864 k-points, spin-polarised) on 4 vCPUs (AMD EPYC), summing to 2.3 min.", "r²SCAN single point, 2 runs (16 atoms, spin-polarised): 13 s (256 k-points, light settings) and 17 s (384 k-points) on 16 vCPUs (AMD EPYC).", "r²SCAN relaxation (4 atoms, 9×9×9 k-mesh, spin-polarised, 5 steps): 9 s on 4 vCPUs (AMD EPYC).", "r²SCAN relaxation, 4 runs (spin-polarised): from 9 s (4 atoms, 16×16×16 k-mesh, 4 steps) to 20 s (16 atoms, 243 k-points, 5 steps) on 16 vCPUs, summing to 52 s.", "r²SCAN single point (4 atoms, 9×9×9 k-mesh, spin-polarised, light settings): 12 s on 4 vCPUs (AMD EPYC).", "r²SCAN single point with band energies, 3 runs (4 atoms, 16×16×16 k-mesh, spin-polarised): from 12 s (bands at 8 k-points) to 16 s (bands at 132 k-points) on 4 vCPUs, summing to 40 s.", "Together these used 36 vCPU-minutes."]}}